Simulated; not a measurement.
{"material": "amorphous Ta₆₁Bi₂₉Al₁₀ oxide", "nominal_atomic_percent": {"Al": 3.22, "Bi": 9.32, "O": 67.85, "Ta": 19.61}, "how_its_cells_were_made": "The learned potential PET-MAD-S 1.6 cooled 6 melts of about 100 atoms (starting temperature 4100 to 4500 K) at 90 to 98 K/ps, with its pressure corrected to DFT's, to 45% of their starting temperature, and then to 300 K in a few ps. VASP, in r²SCAN+rVV10 without spin, then relaxed each glass's atoms and volume at 0 K. Springs kept the hot anions from pairing. So fast a quench leaves more disorder than a real glass has, and the composition may really crystallise or unmix.", "cell": "Number 3 of 6. One cell's values scatter about the glass's.", "atoms_in_the_cell": {"Al": 3, "Bi": 9, "O": 68, "Ta": 20}, "structure": {"method": "A learned potential's quench, last relaxed in r²SCAN+rVV10 by our DFT code.", "cubic_cell_side_angstrom": 11.163, "positions_angstrom": {"Al": [[4.87, 8.39, 7.37], [1.07, 1.13, 5.93], [6.61, 9.35, 4.92]], "Bi": [[4.65, 6.37, 0.3], [4.35, 7.15, 4.08], [7.91, 0.56, 2.61], [0.69, 7.11, 10.25], [4.16, 2.09, 6.13], [9.56, 1.46, 9.81], [6.27, 9.93, 9.95], [9.61, 8.0, 1.42], [0.62, 2.33, 2.41]], "O": [[10.92, 4.33, 1.91], [10.99, 2.84, 8.91], [9.05, 8.1, 7.98], [8.1, 1.38, 5.08], [11.15, 0.09, 9.55], [9.28, 2.49, 2.97], [6.38, 10.3, 3.48], [9.95, 0.27, 0.91], [9.41, 10.58, 4.21], [1.43, 11.0, 1.92], [9.02, 6.08, 2.92], [7.7, 8.07, 4.47], [0.91, 8.85, 8.23], [0.75, 8.36, 5.51], [3.32, 6.32, 9.79], [0.25, 6.73, 1.31], [2.9, 1.95, 2.24], [9.63, 6.98, 10.49], [7.24, 10.21, 6.29], [3.96, 0.66, 4.61], [2.04, 4.47, 0.58], [9.08, 3.62, 6.87], [2.03, 2.52, 5.5], [10.9, 3.65, 4.52], [11.09, 9.05, 0.19], [6.22, 2.14, 0.38], [6.48, 2.86, 6.54], [7.82, 8.67, 10.54], [10.5, 1.4, 5.9], [3.08, 6.52, 1.93], [2.23, 10.47, 10.38], [0.4, 4.52, 6.7], [8.84, 3.67, 0.36], [3.21, 2.26, 10.68], [3.77, 7.07, 7.25], [3.64, 9.53, 2.93], [0.25, 4.92, 9.97], [4.48, 0.34, 1.61], [8.73, 0.64, 7.98], [7.41, 3.24, 9.23], [2.94, 4.93, 6.28], [6.95, 5.83, 10.33], [1.95, 3.95, 3.24], [4.98, 4.19, 10.97], [5.21, 8.56, 5.6], [1.83, 0.49, 7.35], [5.57, 7.88, 2.5], [3.85, 9.69, 8.09], [7.3, 5.75, 6.39], [9.74, 6.71, 5.71], [6.4, 2.15, 3.12], [2.49, 3.91, 8.72], [0.67, 2.0, 0.2], [4.54, 3.95, 2.18], [4.93, 8.91, 0.07], [8.79, 5.42, 8.53], [7.06, 4.53, 1.77], [1.3, 11.16, 4.51], [0.1, 6.49, 8.1], [1.3, 6.1, 4.1], [4.6, 3.57, 4.79], [6.1, 5.83, 4.06], [5.35, 4.8, 8.11], [11.0, 8.75, 2.94], [8.05, 4.2, 4.26], [6.86, 10.48, 0.95], [6.24, 8.11, 8.52], [10.21, 9.8, 6.36]], "Ta": [[8.1, 6.31, 4.74], [11.12, 9.74, 4.44], [9.32, 2.86, 5.13], [10.5, 4.61, 8.21], [3.61, 5.41, 8.09], [1.54, 3.4, 10.31], [7.13, 4.18, 7.54], [8.81, 0.0, 6.27], [5.89, 3.88, 3.48], [1.52, 4.45, 5.14], [4.37, 2.44, 0.94], [10.68, 7.9, 6.94], [8.05, 7.21, 9.35], [2.1, 10.23, 8.56], [3.04, 0.16, 3.03], [9.01, 4.23, 2.2], [0.43, 10.84, 0.25], [5.35, 9.66, 1.84], [6.92, 3.91, 10.97], [1.46, 5.6, 2.24]]}}, "density": {"method": "The volume that VASP's r²SCAN+rVV10 gave after the learned potential's quench.", "known_error": "It was 4% from the measured density (root mean square) in 45 oxide glasses and dense films.", "g_per_cm3": 7.96}, "thermal_conductivity": {"method": "Calculated by the harmonic theory of Allen and Feldman, in r²SCAN+rVV10 without spin, by our plane-wave PAW DFT code. That relaxed the cell's atoms again at its volume, to 0.003 eV/Å, and found its force constants by perturbation theory, at 500 eV and Γ. They were interpolated to 4×4×4 wavevectors, with the long-ranged forces of the Born charges. A mode's diffusivity sums its couplings to the others by the heat flux, and we gave that sum's delta function a Gaussian's standard deviation of 1.1 meV, which is four spacings of the lower half of the modes. The modes have Bose–Einstein statistics, and the structure is frozen at every temperature. Anharmonicity, the long free paths of sound waves, any electrons' heat and a film's interfaces are left out.", "known_error": "It usually reads low, and it failed its check on films. For about 55 bulk oxide glasses at room temperature, it gave a median 0.8 of the measured value, and 0.65 to 1.1 for eight in ten. About a quarter of those were measured as diffusivities, which we multiplied by our own heat capacities. For 19 oxide and nitride films the median was 0.8 too, but that range was 0.5 to 1.6, and it predicted the changes between one laboratory's films no better than assuming none. In–Zn and In–Ga–Zn oxides read 0.45 to 0.75, and no oxide of Hf or Zr could be checked. Other temperatures are nearly unchecked, and the cold values can be much lower still, as Si₃N₄'s was at 100 K.", "at_300_k_w_per_m_k": 0.617, "along_x_y_and_z_at_300_k_w_per_m_k": [0.577, 0.577, 0.697], "by_temperature_w_per_m_k": {"100 K": 0.311, "150 K": 0.423, "200 K": 0.508, "250 K": 0.571, "300 K": 0.617, "400 K": 0.677, "500 K": 0.712, "600 K": 0.733}}, "dielectric_response": {"method": "Perturbation theory in r²SCAN+rVV10 by our DFT code, on a shifted 2×2×2 mesh, with the ions' part from the harmonic modes at Γ. One soft mode can dominate that part in a cell.", "known_error": "These weren't themselves checked against measurements. In 356 oxide cells both constants were a median 2% above those of a method in VASP, whose static constant erred by about 25% against measured oxides. That one was 1.6 to 1.8 times too high for five of nine films with much La or Zr, and only 0.4 to 0.6 of the four highest measured constants, those of Nb₂O₅, SrTa₂O₆, LaLuO₃ and a bismuth borate.", "electronic_dielectric_constant": 4.54, "static_dielectric_constant": 22.1, "mean_born_charges_e": {"Al": 3.24, "Bi": 4.39, "O": -2.5, "Ta": 6.03}}, "run_times": ["r²SCAN+rVV10 relaxation, perturbation theory with a field and Allen–Feldman sums in our DFT code (100 atoms): 594 s on 16 vCPUs (AMD EPYC)."]}